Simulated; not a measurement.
{"formula": "CsPu3F10", "space_group": "Cm", "property": "relaxed structure and formation energy", "method": {"name": "r²SCAN", "program": "dft", "known_error": "On compounds of Pa to Cm in our tests, with or without rVV10, it missed over 50 measured formation enthalpies by 0.07 to 0.08 eV per atom and 147 volumes by 2.2% on average."}, "notes": ["A learned potential took the relaxation's first steps, and DFT finished it. No distortion of lower symmetry was looked for, except any that an order of spins or orbitals brings, so the crystal may be unstable against one.", "The values with spin–orbit coupling rest on a further run, with no atom moved and the spins started along c. All the others leave it out. With Pa to Cm we haven't tested the coupling's effect on the formation energy against measurement, and it can differ much between functionals and between programs.", "The hull is built from a list of measured and predicted phases of these elements, in the same method. Most of those were relaxed by a learned potential and then loosely by DFT, which in a few left the potential's cell as it was.", "In our tests the cohesive energies of Th to Cm missed by up to 1 eV per atom.", "The density takes Pu's mass number as 244.", "A label such as Cs1 counts that element's sites, in the structure's order.", "The crystal's structure is within 0.1 Å of space group C2/m.", "The formation energy is relative to bcc Cs, distorted δ-Pu (not its usual form, antiferromagnetic in r²SCAN, unlike the real metal) and F₂ molecules.", "A partly filled 5f shell has several states in r²SCAN, and a calculation can end in one that is up to 0.1 eV per atom above the lowest, with another gap and another ranking of the magnetic orders. An order of the 5f electrons can distort a crystal far more here than it really does: in our tests it strained a cubic one by 3.5%.", "The moments on plutonium are the spins alone, without the orbital moment, which opposes the spin and is usually as large or larger. The real moments on plutonium, and their order, may be quite different, or they may vanish. With five 5f electrons plutonium's real moment is about 1 μB at most, and with six it is zero, so a larger spin here doesn't mean a larger real moment.", "Plutonium has no stable isotope, so this crystal is radioactive.", "With spin–orbit coupling a gap in r²SCAN is usually too narrow, so it needn't be nearer the real one than the gap without.", "r²SCAN can choose the wrong magnetic order, or give one to a crystal that really has none."], "structure": {"cell": {"a": 14.93, "b": 8.631, "c": 8.629, "beta": 125.13}, "sites": [["Cs", "2a", 0, 0, 0], ["Cs", "2a", 0.4989, 0, 0.5037], ["Pu", "2a", 0.0104, 0, 0.526], ["Pu", "2a", 0.4878, 0, 0.9775], ["Pu", "4b", 0.2421, 0.24, 0.5039], ["Pu", "4b", 0.2568, 0.2406, 0.9988], ["F", "2a", 0.1405, 0, 0.4192], ["F", "2a", 0.1433, 0, 0.8673], ["F", "2a", 0.3578, 0, 0.6394], ["F", "2a", 0.3603, 0, 0.0811], ["F", "2a", 0.745, 0, 0.9168], ["F", "2a", 0.754, 0, 0.5834], ["F", "4b", 0.0805, 0.3368, 0.2469], ["F", "4b", 0.084, 0.3302, 0.9185], ["F", "4b", 0.1394, 0.2196, 0.6427], ["F", "4b", 0.2491, 0.1704, 0.2504], ["F", "4b", 0.358, 0.2217, 0.8574], ["F", "4b", 0.414, 0.3289, 0.5794], ["F", "4b", 0.4185, 0.3381, 0.2551]], "relaxed_in": "r²SCAN", "before_relaxation": {"source": "a calculated one from the Alexandria database", "space_group": "Fm-3m", "cell": {"a": 12.282}, "sites": [["Cs", "8c", 0.25, 0.25, 0.25], ["Pu", "24e", 0.2599, 0, 0], ["F", "32f", 0.39, 0.39, 0.39], ["F", "48h", 0, 0.1643, 0.1643]]}}, "values": {"formation_energy_eV_per_atom": -3.98, "energy_above_hull_meV_per_atom": 34, "cohesive_energy_eV_per_atom": 5.35, "band_gap_eV": 0.88, "gap_is_direct": true, "least_direct_gap_eV": 0.88, "density_g_per_cm3": 7.71, "volume_Å3_per_atom": 16.24, "magnetic_order": "ferrimagnetic", "kind_of_order_is_decided_in_this_method": true, "net_moment_μB_per_formula_unit": 0.0, "formation_energy_with_spin_orbit_eV_per_atom": -3.953, "band_gap_with_spin_orbit_eV": 0.71, "dimensions_of_bonding": 3, "is_polar": false, "nearest_neighbours_Å": {"Pu–F": 2.29, "Cs–F": 2.94}, "neighbours": {"Cs1": "16 F (4 at 2.95 to 2.96 and 12 at 3.35 to 3.44 Å)", "Cs2": "16 F at 2.94 to 3.46 Å", "Pu1, Pu2, Pu3 and Pu4": "8 F at 2.29 to 2.58 Å [PuF₈ square antiprism]", "F1, F2, F3, F4, F9 and F11": "3 Pu at 2.40 to 2.58 Å and 1 Cs at 2.94 to 2.98 Å", "F5, F6, F7, F8, F10, F12 and F13": "2 Pu at 2.29 to 2.38 Å (148 to 150° apart) and 2 Cs at 3.32 to 3.46 Å"}, "lowest_mixture_of_other_formulas": [{"formula": "PuF3", "space_group": "P6_3cm", "share_of_atoms": 0.714, "formation_energy_eV_per_atom": -4.194, "structure_is_by_analogy": true}, {"formula": "Cs2PuF5", "space_group": "Pnma", "share_of_atoms": 0.286, "formation_energy_eV_per_atom": -3.565, "structure_is_from": "Alexandria"}], "energy_above_that_mixture_meV_per_atom": 34}, "notes_on_the_results": {"notes": ["The crystal's relaxation began in space group Fm-3m with 28 atoms in the primitive cell, and didn't keep that symmetry.", "Through its 8 F, each Pu shares edges with 4 Pu, and corners with 4 Pu. That count leaves out Cs.", "Another structure of this formula, one from Alexandria in space group Fm-3m, lies 4 meV per atom above the crystal, which counts as a tie, and has nearly the same volume.", "Its opposed Pu moments are equal, as in an antiferromagnet, and it counts as ferrimagnetic only because no symmetry relates their sites.", "The band gap is direct, at a point near k = (0.93, 0.34, −0.47). Both edges of the gap belong to the spin of the positive moments. The valence bands are as high at the zone-boundary point k = (1, 0, −0.5), to within 0.01 eV. The conduction bands are as low at the zone-boundary point k = (1, 0, 0), to within 0.01 eV. r²SCAN puts the filled 5f levels of plutonium too high and the empty ones too low, so the real gap may be much wider than r²SCAN's, as it was by 1.5 to 2 eV in our tests of three dioxides. Here k is in the reciprocal axes of the conventional cell."]}, "run_times": {"relaxation_and_ground_state": ["The learned potential PET-OMat, first guess at the structure, which DFT may not use (28 atoms): 15 s on 4 vCPUs (Intel Xeon).", "r²SCAN single point, 2 runs (28 atoms, spin-polarised): 59 s (3×3×3 k-mesh) and 85 s (4×4×4 k-mesh, light settings) on 4 vCPUs (Intel Xeon).", "r²SCAN single point, 19 runs (spin-polarised): from 44 s (56 atoms, 32 k-points, light settings) to 44 min (28 atoms, 96 k-points) on 16 vCPUs, summing to 2.3 h.", "r²SCAN single point, 2 runs (56 atoms, spin-polarised): 25 min (48 k-points) and 40 min (32 k-points, light settings) on 32 vCPUs (Intel Xeon).", "r²SCAN relaxation, 4 runs (spin-polarised): from 1.7 min (28 atoms, 4×4×4 k-mesh, 5 steps) to 25 min (56 atoms, 48 k-points, 4 steps) on 16 vCPUs (Intel Xeon), summing to 52 min.", "r²SCAN relaxation, 2 runs (56 atoms, spin-polarised): 69 min (36 k-points, 8 steps) and 1.8 h (48 k-points, 6 steps) on 32 vCPUs (Intel Xeon).", "r²SCAN relaxation, with its SCF unconverged, 2 runs (56 atoms, spin-polarised): 8.5 min (36 k-points) and 46 min (48 k-points) on 16 vCPUs (Intel Xeon).", "r²SCAN single point, with its SCF unconverged, 2 runs (56 atoms, spin-polarised): 20 min (32 k-points, light settings) and 23 min (48 k-points) on 16 vCPUs (Intel Xeon).", "r²SCAN single point with band energies, 3 runs (28 atoms, spin-polarised): from 6.0 min (3×3×3 k-mesh, bands at 19 k-points) to 16 min (96 k-points, bands at 109 k-points) on 16 vCPUs (Intel Xeon), summing to 37 min.", "r²SCAN+SOC single point with band energies, 2 runs (28 atoms, 3×3×3 k-mesh): 20 min (bands at 19 k-points) and 4.4 h (with a search for the band edges over many further k-points) on 16 vCPUs (Intel Xeon).", "Together these used 292 vCPU-hours."]}}